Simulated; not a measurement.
{"formula": "Y2Sc3Se6", "space_group": "C2/m", "property": "orbital make-up of the electronic states", "method": {"name": "r²SCAN, with Löwdin's projections of the states", "program": "our DFT code", "known_error": "In our tests on 61 crystals, our DFT code and VASP agreed within 0.05 eV on a centre and 1 point on a share nine times in ten, but another choice of orbitals often changes a share by 10 to 60% of itself, and typically moves a centre by 0.1 eV, or by 0.3 for an early metal's d and 0.7 for a metal's p."}, "notes": ["Our DFT code projects the states on free atoms' orbitals, made orthogonal by Löwdin's method, and our own script averages over energy, so counts and shares are approximate.", "A shell's centre is the mean energy of the middle 80% of its filled states, over all its element's atoms, and its marks are the means around their 10% and 90% points. Its count includes its share of the bonds, so a formally empty shell has one too.", "Energies are from the Fermi level, and states are counted down to −17 eV. A shell may have gaps between its marks, so its centre is a mean and needn't be a level. Weight in a distant band can pull a mark far out, and the centre too.", "Densities of states are of both spins, and are converged to about 5%, except beside narrow peaks and in dips. Those at the Fermi level are averaged over about 0.1 eV, so beside a steep edge they take in its tail.", "The rest of the states lies in shells that aren't named, such as most elements' outer s, or in no orbital, as between the atoms. Most metals' empty p shells aren't projected on, so their neighbours' counts and shares take in part of that weight.", "The d shells of Y and Sc are wide enough to take in part of the neighbours' states, so their weight in the filled states and at the Fermi level can be too high.", "These states are calculated without spin–orbit coupling, which would split Se 4p."], "values": {"filled_shells": {"Y 4d": {"electrons_per_atom": 2.1, "centre_eV": null, "lower_mark_eV": null, "upper_mark_eV": -0.3}, "Sc 3d": {"electrons_per_atom": 1.8, "centre_eV": -3.42, "lower_mark_eV": null, "upper_mark_eV": -0.2}, "Se 4p": {"electrons_per_atom": 4.7, "centre_eV": -4.57, "lower_mark_eV": -5.9, "upper_mark_eV": -3.3}}, "states_at_the_fermi_level_per_eV_per_atom": 0.47, "mean_states_per_eV_per_atom_in_ranges_from_the_fermi_level": {"−1.5 to 0 eV": 0.18, "−0.3 to 0 eV": 0.42, "0 to 0.3 eV": 0.53, "0 to 1.5 eV": 0.86}, "shares_at_the_fermi_level_percent": {"Sc 3d": 61, "Y 4d": 26, "Se 4p": 8, "the rest": 5}, "states_at_the_fermi_level_per_eV_per_atom_of_its_element": {"Y 4d": 0.66, "Sc 3d": 1.04, "Se 4p": 0.068}}, "structure": {"cell": {"a": 6.789, "b": 11.726, "c": 6.877, "beta": 109.24}, "sites": [["Y", "4g", 0, 0.1653, 0], ["Sc", "2c", 0, 0, 0.5], ["Sc", "4h", 0, 0.3349, 0.5], ["Se", "4i", 0.2594, 0, 0.2595], ["Se", "8j", 0.2484, 0.1643, 0.7379]], "relaxed_in": "r²SCAN", "starting_structure": "a calculated one from the Alexandria database"}, "ground_state": {"method": "r²SCAN", "program": "our DFT code", "energy_above_hull_meV_per_atom": 4, "magnetic_order": "none"}, "notes_on_the_results": {"notes": ["Part of Y 4d lies far down, among the s bands, which pull its lower mark down to −11.9 eV, and can pull its centre too, which comes out at −4.42 eV, so neither is given as a value.", "Part of Sc 3d lies far down, among the s bands, which pull its lower mark down to −8.9 eV, so that isn't given as a value.", "Within 1.5 eV of the Fermi level the density of states, per eV and atom and averaged over about 0.1 eV, is highest (2.12) at the upper end of that range. Unaveraged, it is under 0.002, as in a gap or a very light band, from about −2.42 to −1.22 eV."]}, "run_times": {"this_property": ["Our DFT code, r²SCAN single point with density of states (11 atoms, 294 k-points, 1,440-point k-mesh for the density of states): 53 s on 16 vCPUs (AMD EPYC)."]}}